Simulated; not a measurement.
{"formula": "CsK2Ho(PO4)2", "space_group": "P-3m1", "property": "point defect", "of": {"defect": "F on O's site", "site": ["O", "2d", "1/3", "2/3", 0.9214]}, "method": {"name": "r²SCAN supercell at one k-point, searched from several starting structures in PBEsol, corrected for its size, and set against HSE06's band edges", "program": "VASP 6.6.1, with our DFT code for the band edges and the permittivity, and pydefect 0.10.1 for the correction"}, "notes": ["Charges from +1 to −1 were calculated, in a supercell of 56 atoms whose images lie 9.8 Å apart. There, at one mean-value k-point, away from Γ, VASP relaxed twelve defect structures with PBEsol, and then, with r²SCAN, the best at each charge that the defect held. A relaxation stops, often at its first step in the second functional, once it is predicted to gain under 4 meV more in the first or 8 meV in the second, and that gain is counted. One that runs out of steps may have up to 50 meV left. The size correction (after Kumagai and Oba) uses a static permittivity of 8.0 to 8.7 by axis. Of two sites it is on the one that is lowest at a charge of +1, by 0.65 eV in PBEsol. Its other charges were started only there, and on another site its levels may differ.", "Aligned by the mean electrostatic potential, HSE06's valence-band top lies 0.81 eV below r²SCAN's, and its conduction-band bottom 0.18 eV above r²SCAN's, whose gap is 5.81 eV with the supercell's settings. The 4f electrons of Ho are held in the core, so any band edge, level or trapping that they would bring is left out. Unless it is said below, a deep level stays put while those edges move, so its depth changes by that edge's shift.", "The remaining notes are on the crystal's structure and ground state.", "Ho is calculated as trivalent, with its 4f electrons held in the core, so their moment and levels are left out. Its PAW file is pslibrary's, regenerated with an added f projector that was set by agreement with VASP.", "The gap in r²SCAN is usually too narrow, but the 4f levels that are left out, above all Pr's and Tb's, can really lie inside a wide gap, and make the real one narrower still."], "caution": "Some of these results are doubtful; see the notes after them.", "values": {"host_band_gap_eV": 6.8, "stable_charges": [1, -1], "transition_levels": [{"charges": "+1/-1", "above_valence_band_eV": 4.36, "below_conduction_band_eV": 2.44}], "formation_energy_with_fermi_level_at_valence_band_top_eV": {"+1": -2.68, "0": 2.46, "-1": 6.04}, "formation_energy_with_fermi_level_in_mid_gap_eV": 0.72, "growth_for_these_energies": {"favours_the_defect": "most", "chemical_potentials_from_elements_at_0_K_eV": {"F": -4.08, "O": -3.46}, "in_equilibrium_with": ["solid K₃Ho(PO₄)₂ from the Materials Project", "solid CsP₇ from the Materials Project", "solid K₂HoF₅ from the Materials Project", "solid HoPO₄ from the Materials Project", "solid Cs₂PO₃F from the Materials Project"]}}, "structure": {"cell": {"a": 5.651, "c": 7.955}, "sites": [["Cs", "1a", 0, 0, 0], ["K", "2d", "1/3", "2/3", 0.254], ["Ho", "1b", 0, 0, 0.5], ["P", "2d", "1/3", "2/3", 0.7313], ["O", "2d", "1/3", "2/3", 0.9214], ["O", "6i", 0.1849, 0.8151, 0.6624]], "relaxed_in": "r²SCAN", "starting_structure": "a measured one from the Crystallography Open Database"}, "ground_state": {"method": "r²SCAN", "program": "our DFT code", "energy_above_hull_meV_per_atom": 0, "magnetic_order_without_4f_moments": "none"}, "notes_on_the_results": {"notes": ["The level (+1/−1) takes more than one electron at once (negative U), and there the charge 0 lies 0.78 eV higher.", "At a charge of +1, it has 1 P at 1.60 Å, where O had 1 P at 1.51 Å. At a charge of −1, it has 1 K at 2.42 Å and 3 Cs at 2.96 Å, where O had 1 P at 1.51 Å (of which 1 P is now 3.41 Å away), and lies 0.8 Å off the site, and one P atom has moved 1.1 Å away from the defect's site.", "F₂ and O₂ are taken as no richer than at 1000 K and 1 bar, and all else is at 0 K. With the Fermi level less than 2.68 eV above the valence-band top, or less than 0.76 eV below the conduction-band bottom, its energy is below zero, so it would form until it had pushed the Fermi level back.", "Only the nearest neighbours are listed, so longer bonds may be left out. HSE06 often makes so wide a gap too narrow, by a few tenths of an eV or, in the widest, by over 2 eV, so levels may lie further from one edge or both than is given, and one just inside the true gap may be missed. The edges' error also passes into the formation energies of charged states, and of those with a shallow or localised carrier."], "on_the_method": {"known_error": "Twenty donors' levels were 0.15 eV from measured ones on average, but the seven deeper than 0.1 eV were 0.4 off and the worst 1.4; formation energies were 0.5 eV off for Schottky and Frenkel pairs, nearly all in halides, and a like calculation of neutral oxygen vacancies was 0.8 eV off."}}, "run_times": {"this_property": ["Our DFT code, r²SCAN single point (14 atoms, 48 k-points): 7 s on 4 vCPUs (AMD EPYC).", "Our DFT code, HSE06 single point with band energies (14 atoms, 36 k-points, bands at 1 k-point): 33 s on 16 vCPUs (AMD EPYC).", "Our DFT code, r²SCAN single point with band energies (14 atoms, 100 k-points, bands at 4 k-points): 12 s on 4 vCPUs (AMD EPYC).", "Our DFT code, r²SCAN DFPT Γ-point phonons, permittivity and Born charges with their ground state (14 atoms, 48 k-points): 2.5 min on 16 vCPUs (AMD EPYC).", "pydefect, finite-size charge corrections, 11 runs: 2 to 3 s each on 4 vCPUs (AMD EPYC), summing to 25 s.", "Its runs, timed or not, include those on the perfect crystal, and any on an element, but not those behind its hull of competing phases."]}}